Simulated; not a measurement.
{"formula": "Ba8Mg2In", "space_group": "C2/m", "property": "orbital make-up of the electronic states", "method": {"name": "r²SCAN, with Löwdin's projections of the states", "program": "our DFT code", "known_error": "In our tests on 61 crystals, our DFT code and VASP agreed within 0.05 eV on a centre and 1 point on a share nine times in ten, but another choice of orbitals often changes a share by 10 to 60% of itself, and typically moves a centre by 0.1 eV, or by 0.3 for an early metal's d and 0.7 for a metal's p."}, "notes": ["Our DFT code projects the states on free atoms' orbitals, made orthogonal by Löwdin's method, and our own script averages over energy, so counts and shares are approximate.", "A shell's centre is the mean energy of the middle 80% of its filled states, over all its element's atoms, and its marks are the means around their 10% and 90% points. Its count includes its share of the bonds, so a formally empty shell has one too.", "Energies are from the Fermi level, and states are counted down to −17 eV. A shell may have gaps between its marks, so its centre is a mean and needn't be a level. Weight in a distant band can pull a mark far out, and the centre too.", "Densities of states are of both spins, and are converged to about 5%, except beside narrow peaks and in dips. Those at the Fermi level are averaged over about 0.1 eV, so beside a steep edge they take in its tail.", "The rest of the states lies in shells that aren't named, such as most elements' outer s, or in no orbital, as between the atoms. Most metals' empty p shells aren't projected on, so their neighbours' counts and shares take in part of that weight.", "The empty d shell of Ba is projected on for the shares, and not for the counts.", "The d shell of Ba is wide enough to take in part of the neighbours' states, so its weight at the Fermi level can be too high.", "These states are calculated without spin–orbit coupling, which would split Ba 5p and In 5p."], "caution": "The crystal's structure or ground state is in some doubt; see the notes after the results.", "structure": {"cell": {"a": 22.038, "b": 6.257, "c": 8.575, "beta": 108.35}, "sites": [["Ba", "4i", 0.0933, 0, 0.4321], ["Ba", "4i", 0.1574, 0, 0.9538], ["Ba", "4i", 0.2962, 0, 0.703], ["Ba", "4i", 0.4765, 0, 0.2049], ["Mg", "4i", 0.3167, 0, 0.2908], ["In", "2a", 0, 0, 0]], "relaxed_in": "r²SCAN", "starting_structure": "a calculated one from the Alexandria database"}, "values": {"filled_shells": {"Ba 5p": {"electrons_per_atom": 6.0, "centre_eV": -14.7, "lower_mark_eV": -14.9, "upper_mark_eV": -14.4}, "In 5s": {"electrons_per_atom": 1.7, "centre_eV": -5.03, "lower_mark_eV": -5.3, "upper_mark_eV": -3.5}, "In 5p": {"electrons_per_atom": 3.6, "centre_eV": -0.89, "lower_mark_eV": -2.7, "upper_mark_eV": -0.3}}, "states_at_the_fermi_level_per_eV_per_atom": 0.69, "mean_states_per_eV_per_atom_in_ranges_from_the_fermi_level": {"−1.5 to 0 eV": 0.9, "−0.3 to 0 eV": 0.65, "0 to 0.3 eV": 1.23, "0 to 1.5 eV": 1.47}, "shares_at_the_fermi_level_percent": {"Ba 5d": 71, "In 5p": 6, "the rest": 22}, "states_at_the_fermi_level_per_eV_per_atom_of_its_element": {"Ba 5d": 0.68, "In 5s": 0.02, "In 5p": 0.47}}, "ground_state": {"method": "r²SCAN", "program": "our DFT code", "energy_above_hull_meV_per_atom": 25, "magnetic_order": "ferrimagnetic", "kind_of_order_is_decided_in_this_method": false}, "notes_on_the_results": {"notes": ["Within 1.5 eV of the Fermi level the density of states, per eV and atom and averaged over about 0.1 eV, is highest (1.77) at +1.40 eV. Within 1.5 eV of the Fermi level it is lowest (0.61) at −0.10 eV.", "The remaining notes are on the crystal's structure and ground state.", "The magnetic order is undecided, since the lowest states are too close to rank with confidence. DFT often gives a metal weak moments that the real one lacks, so this one's may not be real."]}, "run_times": {"this_property": ["Our DFT code, r²SCAN single point with density of states, 2 runs (11 atoms, 180 k-points, 968-point k-mesh for the density of states, spin-polarised): 13 to 17 min each on 16 vCPUs (AMD EPYC).", "Our DFT code, r²SCAN single point with density of states, 2 runs (11 atoms, 567 k-points, 968-point k-mesh for the density of states, spin-polarised): 16 to 23 min each on 32 vCPUs (AMD EPYC).", "Our DFT code, r²SCAN single point with density of states, with its SCF unconverged, 2 runs (11 atoms, 567 k-points, 968-point k-mesh for the density of states, spin-polarised): 12 to 13 min each on 16 vCPUs (AMD EPYC).", "Together these used 35 vCPU-hours.", "Of these, the runs added for the analysis of the shells (methods run: r²SCAN) used 15 vCPU-hours.", "Of these, the runs added for the analysis of the Fermi level (methods run: r²SCAN) used 20 vCPU-hours.", "A calculation may also rest on runs that weren't added for it."]}}